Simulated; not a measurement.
{"material": "NiAl(110) on TiB(101) (FeB structure)", "family": "metal films on borides", "design": {"metal": "NiAl(110)", "substrate": "TiB(101)"}, "interface": "NiAl(110) on TiB(101) (FeB structure)", "metal_structure": "caesium chloride", "model": "A clean film on a clean face, at 0 K. It is strained to a common cell with at least six of its atoms to a layer, and never to a smaller one or a multiple of that, even where the two lattices match, so it usually meets the face at many different sites. The work of adhesion is the work to part them, or twice the metal's surface energy if that is less. The contact angle follows from it by the Young–Dupré equation.", "method": "r²SCAN+rVV10 with PAW at 450 eV, in the DFT code. The learned potential PET-MAD searched for the face's reconstruction and the film's placing, and DFT relaxed the lowest that it found, with the ceramic's lower half held and the film's outer layers rigid. There is no dipole correction. Each material's crystal and surface energy, and an insulator's band edges, were calculated once beforehand, and aren't among this design's timed runs.", "check_against_measurements": {"summary": "The work of adhesion was compared with published wetting, mostly read at second hand (Samsonov 1973, Passerone 2006 and 2007, and others). Nearly all is of liquid drops, whose works were divided by 0.78, the median ratio of the liquids' measured tensions to the calculated surface energies. On 18 pairs, changes were 1.21 J/m² off, against 1.36 for predicting none. All 18 were calculated to wet fully, though 13 were measured at over 90°, perhaps on oxidised faces. Each value is then twice the metal's surface energy, whatever the substrate. With one disputed pair, Cu on TiB₂, the method is no better than predicting no change. The height is unchecked. Those pairs are all on TiB₂, ZrB₂ and HfB₂, so the other borides are unchecked, as are films of Sb, Bi and compounds.", "properties": {"work of adhesion": {"bar": "missed, with an error in a change of 1.21 J/m² where at most 0.45 was allowed, and 55% of signs right where 80% were needed", "least_change_taken_as_resolved": "1.3 J/m²"}}}, "warnings": ["The film is perfectly ordered, and none of its elements is let gather at a face. Its contact angle is only formal."], "work_of_adhesion_J_per_m2": 3.05, "work_to_part_J_per_m2": 3.05, "work_to_part_before_sides_relax_J_per_m2": 4.53, "work_to_part_by_PET_MAD_J_per_m2": 2.57, "given_back_as_sides_relax_J_per_m2": {"film": 1.11, "ceramic": 0.37}, "contact_angle_degrees": 58, "metal_surface_energy_J_per_m2": 2.0, "ceramic_surface_energy_mean_of_both_faces_J_per_m2": 3.3, "first_layer_above_highest_ceramic_atom_angstrom": 1.57, "first_layer_to_nearest_ceramic_atom": {"Al–Ti": {"least_angstrom": 2.54, "mean_angstrom": 2.8, "film_atoms": 6, "film_atoms_near_the_least": 4, "near_means_within_angstrom": 0.35}, "Al–B": {"least_angstrom": 2.16, "mean_angstrom": 2.5, "film_atoms": 6, "film_atoms_near_the_least": 5, "near_means_within_angstrom": 0.35}, "Ni–Ti": {"least_angstrom": 2.29, "mean_angstrom": 2.7, "film_atoms": 6, "film_atoms_near_the_least": 3, "near_means_within_angstrom": 0.35}, "Ni–B": {"least_angstrom": 2.03, "mean_angstrom": 2.3, "film_atoms": 6, "film_atoms_near_the_least": 5, "near_means_within_angstrom": 0.35}}, "in_the_top_angstrom_of_a_cell_of_the_bare_face": "1 Ti and 3 B", "area_angstrom2": 69.4, "film_principal_strains": [0.0447, -0.0405], "angle_as_laid_between_film_shortest_in_plane_bond_and_face_shortest_repeat_degrees": 32.0, "k_mesh": [4, 3, 1], "crystals": ["TiB is indexed in Pnma, with a = 6.091 Å, b = 3.044 Å, c = 4.550 Å, as DFT relaxed it. It started from the Crystallography Open Database's entry 9008946, which PET-MAD relaxed first.", "NiAl is indexed in Pm-3m, with a = 2.857 Å, as DFT relaxed it. It started from the Crystallography Open Database's entry 9008802, which PET-MAD relaxed first."], "structure_relaxed_by_PET_MAD": {"cell_angstrom": [[-7.603, 3.044, 0.0], [0.0, -9.133, 0.0], [0.0, 0.0, 28.828]], "elements": ["Ti", "Ti", "Ti", "Ti", "Ti", "Ti", "Ti", "Ti", "Ti", "B", "B", "B", "B", "B", "B", "B", "B", "B", "B", "B", "B", "Ti", "Ti", "Ti", "Ti", "Ti", "Ti", "Ti", "Ti", "Ti", "Ti", "Ti", "Ti", "B", "B", "B", "B", "B", "B", "B", "B", "B", "B", "B", "B", "Ti", "Ti", "Ti", "Ti", "Ti", "Ti", "Ti", "Ti", "Ti", "Ti", "Ti", "Ti", "B", "B", "B", "B", "B", "B", "B", "B", "B", "B", "B", "B", "Ti", "Ti", "Ti", "Al", "Al", "Al", "Al", "Al", "Al", "Ni", "Ni", "Ni", "Ni", "Ni", "Ni", "Al", "Al", "Al", "Al", "Al", "Al", "Ni", "Ni", "Ni", "Ni", "Ni", "Ni", "Al", "Al", "Al", "Al", "Al", "Al", "Ni", "Ni", "Ni", "Ni", "Ni", "Ni", "Al", "Al", "Al", "Al", "Al", "Al", "Ni", "Ni", "Ni", "Ni", "Ni", "Ni"], "positions_angstrom": [[-2.769, -3.806, 5.5], [-2.769, -0.762, 5.5], [-2.769, -6.85, 5.5], [-0.435, -5.328, 5.898], [-0.435, -2.284, 5.898], [-0.435, -8.373, 5.898], [-4.921, -5.328, 6.732], [-4.921, -2.284, 6.732], [-4.921, 0.76, 6.732], [-6.701, -3.806, 7.024], [-6.701, -0.762, 7.024], [-6.701, 2.282, 7.024], [-2.59, -5.328, 7.208], [-2.59, -2.284, 7.208], [-2.59, 0.76, 7.208], [-3.426, -3.806, 7.711], [-3.426, -0.762, 7.711], [-3.426, -6.85, 7.711], [-6.94, -5.328, 7.935], [-6.94, -2.284, 7.935], [-6.94, 0.76, 7.935], [-1.108, -3.806, 8.189], [-1.108, -0.762, 8.189], [-1.108, -6.85, 8.189], [-5.55, -3.806, 9.075], [-5.55, -0.761, 9.075], [-5.55, -6.85, 9.075], [-3.172, -5.328, 9.488], [-3.172, -2.284, 9.488], [-3.172, 0.761, 9.488], [-0.033, -5.327, 10.375], [-0.033, -2.283, 10.375], [-0.033, -8.372, 10.375], [-1.812, -3.808, 10.637], [-1.805, -0.76, 10.638], [-1.808, -6.849, 10.642], [-5.305, -5.328, 10.862], [-5.303, -2.287, 10.85], [-5.303, 0.764, 10.844], [-6.138, -3.809, 11.365], [-6.14, -0.763, 11.348], [-6.142, 2.288, 11.353], [-2.055, -5.332, 11.581], [-2.062, -2.285, 11.584], [-2.058, 0.766, 11.591], [-3.817, -3.814, 11.872], [-3.817, -0.759, 11.846], [-3.82, -6.844, 11.858], [-0.709, -3.819, 12.706], [-0.714, -0.749, 12.736], [-0.697, -6.854, 12.722], [-5.891, -5.322, 13.154], [-5.903, -2.292, 13.117], [-5.903, 0.761, 13.092], [-2.791, -5.36, 14.22], [-2.784, -2.284, 14.039], [-2.776, 0.788, 14.091], [-4.538, -3.791, 14.36], [-4.512, -0.756, 14.255], [-4.542, -6.843, 14.28], [-0.459, -5.334, 14.518], [-0.481, -2.299, 14.412], [-0.457, -8.381, 14.522], [-1.23, -3.804, 14.898], [-1.275, -0.771, 15.012], [-1.21, -6.86, 14.908], [-4.786, -5.356, 15.306], [-4.837, -2.228, 15.175], [-4.789, 0.764, 15.113], [-6.578, -3.787, 15.476], [-6.556, -0.742, 15.339], [-6.602, 2.182, 15.318], [-8.623, -1.84, 16.984], [-11.221, -0.42, 16.498], [-9.727, -4.379, 16.926], [-5.856, -5.756, 17.44], [-10.89, -6.9, 16.501], [-6.962, -8.501, 17.53], [-8.941, 0.625, 16.368], [-5.515, -1.891, 17.271], [-11.118, -2.536, 17.289], [-7.37, -3.853, 17.625], [-12.236, -5.017, 17.185], [-8.287, -6.291, 17.224], [-10.377, -1.144, 19.212], [-6.523, -2.608, 19.354], [-11.628, -3.712, 19.302], [-7.882, -5.247, 19.373], [-12.8, -6.267, 19.264], [-9.125, -7.762, 19.089], [-7.876, -0.652, 19.332], [-11.581, 0.855, 19.325], [-9.162, -3.14, 19.23], [-12.845, -1.573, 19.347], [-10.351, -5.742, 19.013], [-6.497, -7.229, 19.401], [-8.453, -1.901, 21.308], [-12.255, -0.379, 21.308], [-9.72, -4.438, 21.308], [-5.919, -5.96, 21.308], [-10.988, -6.975, 21.308], [-7.186, -8.497, 21.308], [-9.72, 0.128, 21.308], [-5.919, -1.394, 21.308], [-10.988, -2.409, 21.308], [-7.186, -3.931, 21.308], [-12.255, -4.946, 21.308], [-8.453, -6.468, 21.308], [-10.354, -1.14, 23.328], [-6.553, -2.662, 23.328], [-11.621, -3.677, 23.328], [-7.82, -5.199, 23.328], [-12.888, -6.214, 23.328], [-9.087, -7.736, 23.328], [-7.82, -0.633, 23.328], [-11.621, 0.889, 23.328], [-9.087, -3.17, 23.328], [-12.888, -1.648, 23.328], [-10.354, -5.707, 23.328], [-6.552, -7.229, 23.328]]}, "structure_relaxed_by_DFT": {"cell_angstrom": [[-7.603, 3.044, 0.0], [0.0, -9.133, 0.0], [0.0, 0.0, 28.828]], "elements": ["Ti", "Ti", "Ti", "Ti", "Ti", "Ti", "Ti", "Ti", "Ti", "B", "B", "B", "B", "B", "B", "B", "B", "B", "B", "B", "B", "Ti", "Ti", "Ti", "Ti", "Ti", "Ti", "Ti", "Ti", "Ti", "Ti", "Ti", "Ti", "B", "B", "B", "B", "B", "B", "B", "B", "B", "B", "B", "B", "Ti", "Ti", "Ti", "Ti", "Ti", "Ti", "Ti", "Ti", "Ti", "Ti", "Ti", "Ti", "B", "B", "B", "B", "B", "B", "B", "B", "B", "B", "B", "B", "Ti", "Ti", "Ti", "Al", "Al", "Al", "Al", "Al", "Al", "Ni", "Ni", "Ni", "Ni", "Ni", "Ni", "Al", "Al", "Al", "Al", "Al", "Al", "Ni", "Ni", "Ni", "Ni", "Ni", "Ni", "Al", "Al", "Al", "Al", "Al", "Al", "Ni", "Ni", "Ni", "Ni", "Ni", "Ni", "Al", "Al", "Al", "Al", "Al", "Al", "Ni", "Ni", "Ni", "Ni", "Ni", "Ni"], "positions_angstrom": [[-2.769, -3.806, 5.5], [-2.769, -0.762, 5.5], [-2.769, -6.85, 5.5], [-0.435, -5.328, 5.898], [-0.435, -2.284, 5.898], [-0.435, -8.373, 5.898], [-4.921, -5.328, 6.732], [-4.921, -2.284, 6.732], [-4.921, 0.76, 6.732], [-6.701, -3.806, 7.024], [-6.701, -0.762, 7.024], [-6.701, 2.282, 7.024], [-2.59, -5.328, 7.208], [-2.59, -2.284, 7.208], [-2.59, 0.76, 7.208], [-3.426, -3.806, 7.711], [-3.426, -0.762, 7.711], [-3.426, -6.85, 7.711], [-6.94, -5.328, 7.935], [-6.94, -2.284, 7.935], [-6.94, 0.76, 7.935], [-1.108, -3.806, 8.189], [-1.108, -0.762, 8.189], [-1.108, -6.85, 8.189], [-5.55, -3.806, 9.075], [-5.55, -0.761, 9.075], [-5.55, -6.85, 9.075], [-3.172, -5.328, 9.488], [-3.172, -2.284, 9.488], [-3.172, 0.761, 9.488], [-0.033, -5.327, 10.375], [-0.033, -2.283, 10.375], [-0.033, -8.372, 10.375], [-1.812, -3.809, 10.643], [-1.806, -0.764, 10.642], [-1.808, -6.853, 10.648], [-5.307, -5.33, 10.852], [-5.306, -2.289, 10.843], [-5.306, 0.761, 10.836], [-6.139, -3.812, 11.347], [-6.143, -0.767, 11.334], [-6.141, 2.285, 11.34], [-2.055, -5.336, 11.59], [-2.059, -2.289, 11.581], [-2.056, 0.761, 11.587], [-3.816, -3.821, 11.864], [-3.817, -0.759, 11.843], [-3.812, -6.848, 11.858], [-0.686, -3.829, 12.702], [-0.696, -0.76, 12.725], [-0.681, -6.856, 12.72], [-5.878, -5.335, 13.147], [-5.905, -2.29, 13.114], [-5.898, 0.754, 13.092], [-2.763, -5.368, 14.143], [-2.763, -2.276, 14.0], [-2.747, 0.767, 14.047], [-4.517, -3.799, 14.294], [-4.492, -0.768, 14.224], [-4.508, -6.857, 14.259], [-0.44, -5.334, 14.515], [-0.445, -2.314, 14.395], [-0.422, -8.405, 14.521], [-1.212, -3.814, 14.898], [-1.236, -0.791, 14.971], [-1.194, -6.873, 14.902], [-4.746, -5.354, 15.271], [-4.805, -2.248, 15.147], [-4.751, 0.747, 15.088], [-6.54, -3.794, 15.442], [-6.511, -0.749, 15.377], [-6.563, 2.18, 15.286], [-8.614, -1.809, 16.978], [-11.113, -0.446, 16.347], [-9.763, -4.302, 16.877], [-5.903, -5.725, 17.412], [-10.888, -6.895, 16.509], [-6.993, -8.386, 17.513], [-8.924, 0.642, 16.349], [-5.408, -2.074, 17.21], [-11.171, -2.512, 17.2], [-7.374, -3.806, 17.575], [-12.278, -4.975, 17.121], [-8.33, -6.183, 17.063], [-10.417, -1.079, 19.111], [-6.578, -2.503, 19.282], [-11.647, -3.638, 19.237], [-7.926, -5.201, 19.293], [-12.818, -6.208, 19.189], [-9.148, -7.658, 19.01], [-7.974, -0.56, 19.254], [-11.58, 0.938, 19.28], [-9.189, -3.077, 19.158], [-12.875, -1.47, 19.268], [-10.381, -5.659, 18.872], [-6.481, -7.161, 19.379], [-8.466, -1.832, 21.234], [-12.267, -0.31, 21.234], [-9.733, -4.369, 21.234], [-5.932, -5.891, 21.234], [-11.0, -6.906, 21.234], [-7.199, -8.428, 21.234], [-9.733, 0.197, 21.234], [-5.932, -1.325, 21.234], [-11.0, -2.34, 21.234], [-7.199, -3.862, 21.234], [-12.267, -4.876, 21.234], [-8.466, -6.399, 21.234], [-10.367, -1.071, 23.255], [-6.565, -2.593, 23.255], [-11.634, -3.608, 23.255], [-7.832, -5.13, 23.255], [-12.901, -6.145, 23.255], [-9.1, -7.667, 23.255], [-7.832, -0.564, 23.255], [-11.634, 0.958, 23.255], [-9.099, -3.101, 23.255], [-12.901, -1.579, 23.255], [-10.367, -5.638, 23.255], [-6.565, -7.16, 23.255]]}, "run_times": ["search of a film's placings with PET-MAD (120 atoms): 118 s on 16 vCPUs (AMD EPYC).", "r²SCAN+rVV10 relaxation of a slab, 5 runs (48 to 120 atoms): 48 to 2,974 s each on 16 vCPUs (AMD EPYC, Intel Xeon)."]}